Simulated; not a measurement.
{"formula": "AgMo6Se6", "space_group": "C2/m", "property": "one free layer's structure and bands, and the energy to peel it off the crystal", "method": {"name": "r²SCAN+rVV10", "program": "dft", "known_error": "In our tests its exfoliation energies lay within the wide scatter of measurements for three crystals and 35% under the one measurement for a fourth, and of gapless layers only graphene has been compared, whose work function it put 0.3 eV too low."}, "notes": ["The layer's values leave out spin–orbit coupling.", "The shortest contact between the crystal's layers is Se–Se.", "The layer was relaxed with about 14 Å of vacuum between its images, keeping its symmetry, and wasn't tested for distortions or unstable vibrations. Its cell is converged to about 0.3% by its stress, with any steps made between relaxations in fixed cells.", "The space group and the ground state are the bulk crystal's, as are the sizes of the errors in the later notes, though their warnings about the method hold for the layer too."], "structure": {"free_layer": {"layer_group_in_its_standard_setting": "c2/m11", "cell": {"a": 4.452, "b": 9.002, "gamma": 104.32}, "columns": ["element", "x", "y", "height_Å"], "atoms": [["Ag", 0.0, 0.0, 0.0], ["Mo", 0.2606, 0.5212, -1.54], ["Mo", 0.6793, 0.3585, -0.915], ["Mo", 0.8302, 0.6605, -0.592], ["Mo", 0.1698, 0.3395, 0.592], ["Mo", 0.3207, 0.6415, 0.915], ["Mo", 0.7394, 0.4788, 1.54], ["Se", 0.7702, 0.5404, -2.976], ["Se", 0.1114, 0.2228, -1.878], ["Se", 0.4091, 0.8181, -1.24], ["Se", 0.5909, 0.1819, 1.24], ["Se", 0.8886, 0.7772, 1.878], ["Se", 0.2298, 0.4596, 2.976]], "relaxed_in": "r²SCAN+rVV10"}, "bulk_crystal": {"cell": {"a": 16.422, "b": 4.457, "c": 8.58, "beta": 117.11}, "sites": [["Ag", "2a", 0, 0, 0], ["Mo", "4i", 0.1484, 0, 0.378], ["Mo", "4i", 0.2854, 0, 0.7001], ["Mo", "4i", 0.3194, 0, 0.4239], ["Se", "4i", 0.1174, 0, 0.6501], ["Se", "4i", 0.184, 0, 0.1046], ["Se", "4i", 0.455, 0, 0.7399]], "relaxed_in": "r²SCAN+rVV10", "starting_structure": "a guess, made by putting other elements into another crystal's structure, and relaxing or resizing it with learned potentials"}}, "values": {"exfoliation_energy_meV_per_Å2": 22.1, "exfoliation_energy_meV_per_atom": 66, "layer_band_gap_eV": 0.0, "layer_states_at_fermi_level_per_eV_per_atom": 0.35, "layer_work_function_eV": 5.54, "layer_magnetic_order": "none", "layer_thickness_between_outermost_nuclei_Å": 5.95, "layer_strain_when_freed_percent": {"least": -0.5, "greatest": -0.1}, "layer_spacing_in_the_crystal_Å": 7.15, "shortest_contact_between_layers_Å": 3.53}, "ground_state": {"method": "r²SCAN+rVV10", "program": "dft", "energy_above_hull_meV_per_atom": 70, "magnetic_order": "none"}, "run_times": {"this_property": ["r²SCAN+rVV10 single point, 13 runs (13 atoms): from 20 s (78 k-points, cell with vacuum) to 2.2 min (780 k-points) on 16 vCPUs (Intel Xeon), summing to 19 min.", "r²SCAN+rVV10 relaxation in a fixed cell, 4 runs (13 atoms, 78 k-points, cell with vacuum): from 33 s to 51 s (both of those: 5 steps) on 16 vCPUs (Intel Xeon), summing to 3.0 min.", "r²SCAN+rVV10 single point with band energies (13 atoms, 78 k-points, bands at 109 k-points, cell with vacuum): 75 s on 16 vCPUs (Intel Xeon).", "Together these used 6.2 vCPU-hours."]}}